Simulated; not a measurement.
{"formula": "IrNb3(PO4)6", "space_group": "R3", "property": "electric field gradients and quadrupole couplings", "method": {"name": "r²SCAN", "program": "dft", "known_error": "These runs use's own PAW data, which differ from the ground state's."}, "notes": ["The gradients are for atoms at rest. Vzz is the tensor's principal value of largest size. A coupling is the size of eQVzz/h, for the isotope's tabulated quadrupole moment Q (Stone, IAEA, INDC(NDS)-0833, 2021). A site's number counts its element's sites in the structure's order.", "Spin–orbit coupling is left out, which can move the gradients at and beside Ir. In our tests it moved some heavy elements' by next to nothing, and Bi's in Bi₂Se₃ by over half.", "The remaining notes are on the crystal's structure and ground state.", "In our tests on compounds of Rh, Ir, Pd, Pt or Au with oxygen or a halogen, the gap in r²SCAN was typically 30 to 50% narrower than HSE06's, which may itself be too wide.", "With spin–orbit coupling a gap in r²SCAN is usually too narrow, so it needn't be nearer the real one than the gap without."], "structure": {"cell": {"a": 8.592, "c": 22.291}, "sites": [["Ir", "3a", 0, 0, 0.002], ["Nb", "3a", 0, 0, 0.2171], ["Nb", "3a", 0, 0, 0.4991], ["Nb", "3a", 0, 0, 0.7138], ["P", "9b", 0.0053, 0.2808, 0.105], ["P", "9b", 0.0067, 0.7179, 0.6079], ["O", "9b", 0.0067, 0.8188, 0.5508], ["O", "9b", 0.0041, 0.8153, 0.2664], ["O", "9b", 0.0565, 0.2152, 0.7605], ["O", "9b", 0.0719, 0.2209, 0.0525], ["O", "9b", 0.1471, 0.4786, 0.1167], ["O", "9b", 0.1587, 0.4743, 0.8297], ["O", "9b", 0.1764, 0.7146, 0.3278], ["O", "9b", 0.188, 0.7354, 0.614]], "relaxed_in": "r²SCAN", "starting_structure": "a guess, made by putting other elements into another crystal's structure, and relaxing or resizing it with learned potentials"}, "values": {"sites": {"Ir": {"Vzz_1e21_V_per_m2": -0.22, "asymmetry": 0.0, "Vzz_axis": "along c", "isotope": "191Ir", "quadrupole_coupling_size_MHz": 4.4, "highest_NQR_line_MHz": 2.2}, "Nb1": {"Vzz_1e21_V_per_m2": -0.29, "asymmetry": 0.0, "isotope": "93Nb", "quadrupole_coupling_size_MHz": 2.21, "highest_NQR_line_MHz": 0.368}, "Nb2": {"Vzz_1e21_V_per_m2": 1.1, "asymmetry": 0.0, "isotope": "93Nb", "quadrupole_coupling_size_MHz": 8.49, "highest_NQR_line_MHz": 1.42}, "Nb3": {"Vzz_1e21_V_per_m2": 3.44, "asymmetry": 0.0, "isotope": "93Nb", "quadrupole_coupling_size_MHz": 26.6, "highest_NQR_line_MHz": 4.44}, "P1": {"Vzz_1e21_V_per_m2": -2.5, "asymmetry": 0.5}, "P2": {"Vzz_1e21_V_per_m2": -3.26, "asymmetry": 0.46}, "O1": {"Vzz_1e21_V_per_m2": 9.39, "asymmetry": 0.1, "isotope": "17O", "quadrupole_coupling_size_MHz": 5.81, "highest_NQR_line_MHz": 1.74}, "O2": {"Vzz_1e21_V_per_m2": 9.03, "asymmetry": 0.07, "isotope": "17O", "quadrupole_coupling_size_MHz": 5.59, "highest_NQR_line_MHz": 1.68}, "O3": {"Vzz_1e21_V_per_m2": 9.18, "asymmetry": 0.09, "isotope": "17O", "quadrupole_coupling_size_MHz": 5.68, "highest_NQR_line_MHz": 1.7}, "O4": {"Vzz_1e21_V_per_m2": 11.3, "asymmetry": 0.29, "isotope": "17O", "quadrupole_coupling_size_MHz": 6.97, "highest_NQR_line_MHz": 2.06}, "O5": {"Vzz_1e21_V_per_m2": 9.04, "asymmetry": 0.07, "isotope": "17O", "quadrupole_coupling_size_MHz": 5.6, "highest_NQR_line_MHz": 1.68}, "O6": {"Vzz_1e21_V_per_m2": 9.44, "asymmetry": 0.09, "isotope": "17O", "quadrupole_coupling_size_MHz": 5.84, "highest_NQR_line_MHz": 1.75}, "O7": {"Vzz_1e21_V_per_m2": 9.37, "asymmetry": 0.12, "isotope": "17O", "quadrupole_coupling_size_MHz": 5.8, "highest_NQR_line_MHz": 1.73}, "O8": {"Vzz_1e21_V_per_m2": 11.4, "asymmetry": 0.27, "isotope": "17O", "quadrupole_coupling_size_MHz": 7.06, "highest_NQR_line_MHz": 2.09}}}, "ground_state": {"method": "r²SCAN", "program": "dft", "energy_above_hull_meV_per_atom": 0, "magnetic_order": "none"}, "notes_on_the_results": {"notes": ["By Löwdin's projections in the DFT code, Ir's d orbitals hold 7.18 electrons, and dxy + dx²−y² − (dxz + dyz)/2 − dz² is 0.00, with z along the axis of Vzz. These counts move charge from anions to cations, so they compare only between sites with like neighbours, and to about 0.03 electron. A positive imbalance makes Vzz more positive, but uneven p orbitals, which aren't counted, often outweigh it.", "The gradient at Ir is less sure than the known error says."]}, "run_times": {"this_property": ["r²SCAN single point with electric field gradients (34 atoms, 98 k-points): 40 s on 4 vCPUs (Intel Xeon).", "r²SCAN single point (34 atoms, 98 k-points): 25 s on 16 vCPUs (AMD EPYC).", "Together these used 9.3 vCPU-minutes."]}}